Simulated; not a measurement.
{"formula": "RbNaS", "space_group": "P4/nmm", "property": "point defect", "of": {"defect": "interstitial Rb"}, "method": {"name": "HSE06 supercell at one k-point, with the atoms held where r²SCAN+rVV10 left them after a search in PBEsol, and corrected for its size", "program": "VASP 6.6.1, with our DFT code for the band gap and the permittivities, and pydefect 0.10.1 for the correction"}, "notes": ["Charges from +1 to −1 were calculated, in a supercell of 48 atoms whose images lie 12.0 Å apart. There, at one mean-value k-point, away from Γ, VASP relaxed six defect structures with PBEsol, and then, with r²SCAN+rVV10, the best at each charge that the defect held. A relaxation stops, often at its first step in the second functional, once it is predicted to gain under 4 meV more in the first or 8 meV in the second, and that gain is counted. One that runs out of steps may have up to 50 meV left. The size correction (after Kumagai and Oba) uses a static permittivity of 6.9 to 7.6 by axis.", "Only its likeliest places were calculated, so a lower one may have been missed. Only the nearest neighbours are listed, so longer bonds may be left out.", "The remaining notes are on the crystal's structure and ground state.", "The gap in r²SCAN+rVV10 is typically 20 to 30% too narrow, by our tests."], "caution": "Some of these results are doubtful; see the notes after them.", "structure": {"origin_choice": 2, "cell": {"a": 4.664, "c": 7.508}, "sites": [["Rb", "2c", 0.25, 0.25, 0.3509], ["Na", "2a", 0.75, 0.25, 0], ["S", "2c", 0.25, 0.25, 0.7943]], "relaxed_in": "r²SCAN+rVV10", "starting_structure": "a measured one from the Crystallography Open Database"}, "values": {"host_band_gap_eV": 3.46, "stable_charges": [1, 0], "transition_levels": [{"charges": "+1/0", "above_valence_band_eV": 3.39, "below_conduction_band_eV": 0.08, "kind": "shallow donor"}]}, "ground_state": {"method": "r²SCAN+rVV10", "program": "our DFT code", "energy_above_hull_meV_per_atom": 0, "magnetic_order": "none"}, "notes_on_the_results": {"notes": ["VASP then ran HSE06 on two of the defect's structures and on the perfect cell, with the atoms held. Those are the states that were stable in r²SCAN or might become so, and the hybrid hasn't tested any other charge. The valence-band top is the perfect cell's highest level, moved by r²SCAN's step from its k-point to the true top, and the gap of 3.5 eV is HSE06's by our DFT code.", "As the Fermi level rises through the gap, the defect's charge goes from +1 to 0. (+1/0) is shallow: no deeper state of its electron was found, and a hydrogen-like model with a calculated band mass of 0.3 free-electron masses binds it by roughly 0.076 eV. No negative state was found to be stable in the gap.", "Counting from the valence-band top, the study from r²SCAN+rVV10's energies, in the same gap, has (+1/0) shallow, about 0.076 eV from the conduction-band bottom by a hydrogen-like model.", "At a charge of +1, it has 4 Rb at 3.11 Å, 4 S at 3.16 Å and 2 Na at 3.71 Å.", "In HSE06 some of the charge is in a band at a charge of 0, so that state is left out.", "These further numbers aren't settled. A state at a charge of 0 isn't counted, since some of the charge is in a band. If it is counted, then by HSE06's own states, at +1 and 0, (+1/0) lies 0.08 eV inside the conduction band. The energy of so spread an electron depends on the cell. At its one k-point, the perfect crystal's lowest empty level lies 0.53 eV above the conduction-band bottom, and the electron gains up to 0.10 eV by exchange with itself.", "A shallow level's depth isn't the hybrid's own, since the model takes its mass and permittivity from the study in r²SCAN. HSE06 often makes so wide a gap too narrow, by a few tenths of an eV or, in the widest, by over 2 eV, so levels may lie further from one edge or both than is given, and one just inside the true gap may be missed.", "The remaining notes are on the crystal's structure and ground state.", "Learned potentials relaxed some other structures of this formula and put them higher, and DFT didn't calculate them, so one may still be lower."], "on_the_method": {"known_error": "This sort of defect wasn't checked systematically, but donors' levels deeper than 0.1 eV were 0.3 eV from measured ones on average, and anion vacancies' 0.5 eV."}}, "run_times": {"this_property": ["Our DFT code, r²SCAN single point, 2 runs (6 atoms): 6 s (75 k-points) and 9 s (256 k-points) on 4 vCPUs (AMD EPYC).", "Our DFT code, r²SCAN single point with band energies, 3 runs (6 atoms, 75 k-points): from 4 s (bands at 5 k-points) to 10 s (bands at 63 k-points) on 4 vCPUs (AMD EPYC), summing to 22 s.", "Our DFT code, HSE06 single point (6 atoms, 32 k-points): 8 s on 16 vCPUs (Intel Xeon).", "Our DFT code, r²SCAN single point with band energies (6 atoms, 128 k-points, bands at 4 k-points): 5 s on 4 vCPUs (Intel Xeon).", "Our DFT code, r²SCAN DFPT Γ-point phonons, permittivity and Born charges with their ground state (6 atoms, 75 k-points, further k-points of its own for the field's response): 22 s on 4 vCPUs (Intel Xeon).", "pydefect, finite-size charge corrections, 7 runs: 2 to 3 s each on 4 vCPUs, summing to 18 s.", "Its runs, timed or not, include those on the perfect crystal, and the semilocal search for the defect's structures."]}}